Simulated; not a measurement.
{"film": "amorphous InGaZnO₄ of low density (5.53 g/cm³)", "defect": "one F in place of an O", "series": "F atoms in place of O in amorphous InGaZnO₄ of low density (5.53 g/cm³), from site to site", "method": "Plane-wave PAW DFT in our DFT code, at the one k-point (¼, ¼, ¼) and at the film's own fixed lattice. r²SCAN found the structures, with the middle of a smooth cutoff at 330 eV in the searches and then at 540 eV. HSE06, DD-PBE0 and HISS are single points at those structures, at 510 eV. DD-PBE0 has 1/ε∞ = 0.292 of exact exchange, by the film's calculated ε∞, and HISS is a double range-separated hybrid. An even number of electrons was relaxed without spin, and then tested for a lower magnetic state in r²SCAN, but not in the hybrids. \"HSE06, relaxed\" is no single point, but has each structure converged again in HSE06. At each charge DFT relaxed starting structures about the site. Where a first round of those gave a form of the wanted sort, with an even number of electrons, a learned potential proposed more. The lowest form of that sort was taken, which needn't be the lowest in the cell. Where hops were searched, it then settled, step by step, into any lower minimum that it reaches with its charge kept, either over less than 0.2 eV or, if that minimum is no hop away, by a way no higher than its lowest hop. The film wasn't annealed about it. At +1 it's the ion F⁻ at the chosen O's site, or within 2.5 Å of it. At −1, r²SCAN searched for a form that traps two further electrons on metals, of which one lies within 4.2 Å of that site or of the ion. Where there is none, or the level (+1/−1) lies over the conduction edge, it's a shallow donor as far as this search shows, and any such trap is at most metastable. Its starts had the ion at or beside its site, so that form and level are for an ion that has had no time to diffuse away. Parting into a neutral vacancy and a distant ion is often lower, and is estimated apart, where both were calculated. That adds the vacancy's formation energy to that of the added ion that is its cell's lowest in r²SCAN, with no interaction or barrier. Charge 0 wasn't searched, since all three traps of one electron that we tested gave it to the band in a larger cell. A formation energy has the Fermi level at the same method's conduction edge, counts F from ½F₂ and O from ½O₂ at rest, and has Kumagai and Oba's correction for a charge's images. A level (q/q′) is the Fermi level at which those charges' lowest forms tie. Unless they say otherwise, levels are counted from the same method's conduction edge in the perfect cell, with its atoms at rest, so a positive one is in the band. The valence edge is that cell's highest filled level, and a level under it means that the holes would rather be in the band. Two charges' forms may lie at different places, and what is calculated from both then includes the energy of that move. The edges are from a 2×2×2 mesh through Γ. Electrons that spread over more than a quarter of the atoms are the band's, and give no value. Atoms' charges and spins, lengths and harmonic wavenumbers are r²SCAN's, the last with all but the defect's own atoms held. A free energy adds the ideal gases, those atoms' modes and an O₂'s spin states, less the chosen O's three modes for each O of the film that those atoms include or replace, and no other change in the film's vibrations or edges. To see whether the glass itself had relaxed, each of r²SCAN's forms was undone and relaxed, which can miss a gain. A form one hop away wasn't, and may include one. It's the end of a hop that was recorded, and others may end lower. In, Ga and Zn count as bonded to O, F or N within 2.65, 2.35 and 2.5 Å, and to Cl within 0.35 more. Two anions are bonded within 2.1 Å, or 2.3 with Cl. A metal's count of O leaves out an added O₂. Its bond to O is broken or made if it passes that length by 0.15 Å on both sides. Coordinates are in Å from the middle of the defect's anions, or from the O that has most of a lone hole, as are a form's distances to the chosen site and to other forms. The film's change leaves out any atom that is added or taken out, with its bonds.", "film's_making": "The film is modelled by 8 cubic, periodic and stoichiometric cells of 168 atoms, with no surface and no hydrogen of their own. A learned potential cooled each from a melt, at 10 K/ps from 1,900 to 700 K, in a swollen box that it then released, which left it less dense, with wider voids. r²SCAN relaxed the cells to zero pressure, though a cube keeps a shear stress of about 1 GPa, and aged them: it put a vacancy (neutral, and +2) or a proton at each O, or a hydride beside each metal atom, relaxed, undid that and relaxed again, and kept any form that was over 0.04 eV lower with no O–O or metal–metal bond. A wider search can still find lower ones. A sputtered or ALD film isn't made so, and its structure may differ.", "known_errors": "At 30 sites of ten such defects in three compositions, r²SCAN's search was repeated with up to twice the starts and other random shakes. Of their 55 forms, 51 kept their energy within 0.05 eV. The other four differed by 0.3 to 0.5 eV (20 to 35% of r²SCAN's mean gap), two each way, so a search can miss a lower form. The two that fell were among the five traps beside F or Cl, so the level (+1/−1) may well be too high, there by 0.15 eV. In cells four times as large, relaxed again in r²SCAN at the lower cutoff and with no new search, 55 formation energies moved by 0.13 eV, and 39 levels by 0.12 (root mean squares; both about 9% of that gap). Those of charged added O, of two holes and of two trapped electrons moved by up to 0.5. At the same structures, 16 r²SCAN levels differed in VASP by 0.04 eV, and 47 formation energies by 0.08 (root mean squares; 3 and 6% of that gap). From each method's conduction edge, 27 two-electron levels of added O, and of N, F or Cl in an O's place, lay on average 0.60 eV higher in r²SCAN than in the RPA with G₀W₀'s edge, and 0.42 higher in HSE06 (20 and 14% of G₀W₀'s gap). DD-PBE0's and HISS's differed from the RPA's by 2 and 4% of it (root mean squares).", "lab_check": "No energy or level of this defect in an amorphous film was compared with a measurement, so those and their trends with composition are unchecked. In crystals, the enthalpies of making ZnF₂ and GaF₃ from their metals' oxides and F₂, with O₂ given off, were compared with measured ones, at 298 K and with r²SCAN's harmonic modes. HSE06's were 2.5% off (0.05 eV for each F; a root mean square), within our bar of 0.2 eV, r²SCAN's and DD-PBE0's 3%, and HISS's 6%. In crystalline In₂O₃ and ZnO, r²SCAN's search found no form that traps further electrons. That agrees with measured films of In₂O₃ and (Mg,Zn)O, in which F is a shallow donor, though most of their F gives no carrier. HSE06's gap of amorphous InGaZnO₄ is 21% under measured ones, and DD-PBE0's and HISS's are 8 to 9% over.", "cell": {"atoms": "In24 Ga24 Zn24 O96", "side_Å": 13.27, "film's_density_g/cm³": 5.53}, "site": "cell 6, site 156 (In3Zn), an O that was chosen at random, apart from its cell's others", "that_O_in_the_perfect_film": {"its_metals_(and_how_many_O_each_has)": "Zn at 1.98 Å (4 O), In at 2.15 Å (6 O), In at 2.40 Å (6 O), In at 2.40 Å (5 O)", "Bader_charge_e": -1.31, "electron's_potential_energy_over_the_mean_at_O_eV": 0.37, "atoms_within_3.5_Å_of_it_xyz": "O 0.00 0.00 0.00; Zn 1.08 -1.50 -0.71; In 0.81 1.73 -0.98; In -0.56 -1.66 1.63; In -2.16 0.90 0.51; O -1.22 2.44 -0.57; O -0.52 -2.73 -0.24; O 1.72 2.06 0.94; In 0.48 1.39 2.47; O -2.49 -0.98 1.29; O 1.60 -2.25 1.13; O 0.24 -0.51 3.15; O -1.41 2.20 2.04; O 2.80 0.93 -1.53"}, "cell's_gap_eV": {"r²SCAN": 1.4, "HSE06": 2.57, "DD-PBE0": 3.68, "HISS": 3.44, "HSE06, relaxed": 2.65}, "calculated_static_permittivity_in_the_correction": 11.0, "charges": [{"charge": "+1", "starting_structures": "35", "it_is": "a fluoride ion", "its_anions": [{"atom": "F", "its_metals_(and_how_many_O_each_has)": "Zn at 2.07 Å (3 O), In at 2.16 Å (5 O), In at 2.55 Å (5 O)", "Bader_charge_e": -0.8}], "from_the_chosen_site_Å": 0.93, "film's_change": {"furthest_move": "Zn by 1.26 Å", "move_over_0.5_Å": "1 Zn and 1 O", "bonds_broken": "1 Zn–O", "bonds_made": "1 Zn–O"}, "atoms_within_3.5_Å_xyz": "F 0.00 0.00 0.00; Zn 1.53 -1.37 -0.28; In 0.15 2.00 -0.81; In -1.23 -1.26 1.84; O 0.90 -2.01 1.48; O -1.89 2.01 -0.38; O 0.89 2.42 1.16; O 2.15 1.33 -1.29; O -1.46 -2.46 0.18; O 1.17 -1.74 -2.20; O -0.36 -0.08 3.28; Zn 2.76 1.68 0.69; In -0.29 1.88 2.77; O 2.92 0.14 1.74", "its_own_atoms'_wavenumbers_cm⁻¹": [391, 231, 158], "formation_energy_eV": {"r²SCAN": -1.69, "HSE06": -1.58, "DD-PBE0": -1.19, "HISS": -1.49, "HSE06, relaxed": -1.53}, "of_which_the_images'_correction_in_r²SCAN_eV": 0.12, "to_add_for_a_free_energy_eV": {"against": "1 bar of F₂ and 0.2 bar of O₂"}}, {"charge": "−1", "starting_structures": "45, of which 32 shared their charge with a band, or had no bond to hold it", "it_is": "a fluoride ion, with two electrons trapped near it", "its_anions": [{"atom": "F", "its_metals_(and_how_many_O_each_has)": "Zn at 2.07 Å (3 O), In at 2.14 Å (5 O), In at 2.60 Å (5 O)", "Bader_charge_e": -0.8}], "trapped_electrons": {"of_the_highest_filled_level": "In with 3 O has 29% (and gains 0.85 e), In with 4 O has 6% (and gains 0.15 e)", "closest_of_those_metals": "In–In at 3.03 Å, against 3.32 in the perfect film"}, "from_the_chosen_site_Å": 1.04, "film's_change": {"furthest_move": "O by 1.55 Å", "move_over_0.5_Å": "4 O, 1 Zn and 1 In", "bonds_broken": "1 In–O and 1 Zn–O", "bonds_made": "1 Ga–O and 2 Zn–O"}, "atoms_within_3.5_Å_xyz": "F 0.00 0.00 0.00; Zn 1.56 -1.34 -0.16; In 0.08 2.05 -0.63; In -1.22 -1.12 2.00; O 0.91 -2.00 1.53; O 2.12 1.43 -1.16; O -1.95 2.08 -0.15; O -1.57 -2.39 0.41; O 0.87 2.48 1.29; O 1.18 -1.69 -2.10; Zn 2.72 1.78 0.84; O 0.17 -0.23 3.35; In -0.52 1.82 2.85; O 2.86 0.24 1.90", "its_own_atoms'_wavenumbers_cm⁻¹": [398, 233, 150], "trapped_electrons'_Kohn–Sham_level_from_the_conduction_edge_eV": {"r²SCAN": -0.03, "HSE06": -0.52, "DD-PBE0": -1.43, "HISS": -0.9, "HSE06, relaxed": -0.59}, "formation_energy_eV": {"r²SCAN": -0.06, "HSE06": -0.27, "DD-PBE0": -0.7, "HISS": -0.5, "HSE06, relaxed": -0.3}, "of_which_the_images'_correction_in_r²SCAN_eV": 0.1, "to_add_for_a_free_energy_eV": {"against": "1 bar of F₂ and 0.2 bar of O₂"}}], "between_the_charges'_forms_in_r²SCAN_Å": {"+1 and −1": 0.2}, "levels_from_the_conduction_edge_eV": {"(+1/−1)": {"r²SCAN": 0.81, "HSE06": 0.65, "DD-PBE0": 0.24, "HISS": 0.49, "HSE06, relaxed": 0.61}}, "stablest_of_these_charges_at_the_conduction_edge,_before_any_hop": {"r²SCAN": "+1", "HSE06": "+1", "DD-PBE0": "+1", "HISS": "+1", "HSE06, relaxed": "+1"}, "those_methods_agree_on_it": true, "formation_energy_of_this_site's_bare_vacancy,_before_any_settling_elsewhere,_by_charge_eV": {"+2": {"r²SCAN": 2.17, "HSE06": 2.38, "DD-PBE0": 3.36, "HISS": 3.28, "HSE06, relaxed": 2.45}, "0": {"r²SCAN": 2.84, "HSE06": 2.49, "DD-PBE0": 2.53, "HISS": 2.68, "HSE06, relaxed": 2.49}}, "energy_of_filling_it_from_½F₂,_with_electrons_at_the_conduction_edge_eV": {"from charge 0 to +1": {"r²SCAN": -4.53, "HSE06": -4.06, "DD-PBE0": -3.72, "HISS": -4.17, "HSE06, relaxed": -4.02}, "from charge +2 to +1": {"r²SCAN": -3.85, "HSE06": -3.96, "DD-PBE0": -4.55, "HISS": -4.76, "HSE06, relaxed": -3.98}}, "if_it_parts_into_that_vacancy_and_a_distant_ion": {"added_ions_compared_in_this_cell": 2, "formation_energy_of_the_lowest_at_−1_eV": {"r²SCAN": -3.28, "HSE06": -3.2, "DD-PBE0": -3.72, "HISS": -3.77, "HSE06, relaxed": -3.23}, "its_sum_with_the_neutral_vacancy's_eV": {"r²SCAN": -0.44, "HSE06": -0.71, "DD-PBE0": -1.18, "HISS": -1.09, "HSE06, relaxed": -0.74}, "that_sum_over_the_searched_form_at_−1_eV": {"r²SCAN": -0.38, "HSE06": -0.45, "DD-PBE0": -0.48, "HISS": -0.59, "HSE06, relaxed": -0.44}, "level_(+1/−1)_with_that_sum,_from_the_conduction_edge_eV": {"r²SCAN": 0.62, "HSE06": 0.43, "DD-PBE0": 0.0, "HISS": 0.2, "HSE06, relaxed": 0.39}}, "notes": ["At charge −1, in r²SCAN, the highest filled level lies over the conduction edge or within 0.3 eV of it, so in a larger cell the band may take its electrons.", "In r²SCAN, HSE06, DD-PBE0, HISS and relaxed HSE06 it's a shallow donor here, unless the ion can leave its site behind, and this form at −1 is at most metastable."], "note_on_the_runs": "A run of rough relaxations has up to four, with the time of all and the steps of the longest.", "run_times": ["rough r²SCAN relaxations of a search, in our DFT code, 38 runs (168 atoms): 92 to 1,386 s each on 4 vCPUs (AMD EPYC, Intel Xeon).", "relaxations with a learned potential, and not DFT (168 atoms): 7 s on one shared H100.", "r²SCAN relaxation and single point, in our DFT code, 5 runs (168 atoms): 211 to 657 s each on 8 vCPUs (AMD EPYC, Intel Xeon).", "single points in HSE06, DD-PBE0, HISS, with the search for lower states, in our DFT code, 2 runs (168 atoms): 44 to 70 s each on one H100.", "HSE06 relaxation and single point, in our DFT code, 2 runs (168 atoms): 24 to 28 s each on one H100.", "r²SCAN force constants by finite differences, in our DFT code, 3 runs (168 atoms): 240 to 707 s each on 8 vCPUs (AMD EPYC, Intel Xeon).", "the molecule F₂ in each method, with its modes, in our DFT code (2 atoms): 455 s on 8 vCPUs (Intel Xeon).", "the molecule O₂ in each method, in our DFT code (2 atoms): 229 s on 8 vCPUs (AMD EPYC).", "rough r²SCAN relaxations of a search, in our DFT code (168 atoms): 55 s on 8 vCPUs (AMD EPYC).", "single points in HSE06, DD-PBE0, HISS, with the search for lower states, in our DFT code (168 atoms): 51 s on one H200.", "HSE06 relaxation and single point, in our DFT code (168 atoms): 20 s on one H200.", "single points in r²SCAN, HSE06, DD-PBE0, HISS, with the search for lower states, in our DFT code (168 atoms): 166 s on one H200.", "single points in HSE06, with the search for lower states, in our DFT code (168 atoms): 36 s on one H200."]}